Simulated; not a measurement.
{"formula": "TaFe4Sn", "space_group": "F-43m", "property": "relaxed structure and formation energy", "method": {"name": "r²SCAN", "program": "dft", "known_error": "On magnetic metals in our tests, it missed measured formation enthalpies by 0.08 eV per atom and volumes by 2% on average. Its competing phases and elements may have used any of our builds. Put on one zero, their energies agreed within 0.13 meV per atom in nine of ten, but about one magnetic run in fifty ended in another state."}, "notes": ["A learned potential took the relaxation's first steps, and DFT finished it. No distortion of lower symmetry was looked for, except any that an order of spins or orbitals brings, so the crystal may be unstable against one.", "The values with spin–orbit coupling rest on a further run, with no atom moved and the spins started along c. All the others leave it out.", "The hull is built from a list of measured and predicted phases of these elements, in the same method. Most of those were relaxed by a learned potential and then loosely by DFT, which in a few left the potential's cell as it was.", "In our tests the cohesive energies of 22 transition metals missed by 0.4 eV per atom on average, and a compound carries its elements' errors in proportion.", "The states at the Fermi level are averaged over about 0.1 eV.", "The formation energy is relative to bcc Ta, ferromagnetic bcc Fe and grey Sn.", "Our list of phases has no other structure of this formula, so none was compared.", "r²SCAN puts the magnetic metals Cr, Fe and Co too low in energy beside many of their compounds, so one that has been made can seem unstable, most of all where that element is among its competing phases. In our tests, the formation energies of CoSb, Co₂P, Zr₂Co, HfCo₂, FeGe, FeSi and Cr₃Si lay about 0.1 to 0.2 eV per atom above measured ones, but those of Pt's alloys with Cr or Fe (CrPt₃, FePt, FePt₃ and Fe₃Pt) lay about as far below. r²SCAN puts grey tin, the reference for Sn, about 0.1 eV per atom too far below white tin, the metal (against the real difference in Mehl et al., arXiv:2010.07168). So a metal's formation energy can be about 0.1 eV too high for each Sn atom, as our fit to measured intermetallics also finds, with a wide scatter. That changes its energy above the hull only where elemental Sn is a competing phase.", "The magnetic orders were compared without spin–orbit coupling, which is strong on Ta, and can change which is lowest.", "r²SCAN can give a metal moments that are too large, or that the real one lacks, and can choose the wrong order."], "structure": {"cell": {"a": 6.946}, "sites": [["Ta", "4a", 0, 0, 0], ["Fe", "16e", 0.6253, 0.6253, 0.6253], ["Sn", "4c", 0.25, 0.25, 0.25]], "relaxed_in": "r²SCAN", "before_relaxation": {"source": "a calculated one from the Alexandria database", "space_group": "F-43m", "cell": {"a": 6.884}, "sites": [["Ta", "4a", 0, 0, 0], ["Fe", "16e", 0.6259, 0.6259, 0.6259], ["Sn", "4c", 0.25, 0.25, 0.25]]}}, "values": {"formation_energy_eV_per_atom": -0.021, "energy_above_hull_meV_per_atom": 21, "cohesive_energy_eV_per_atom": 5.0, "band_gap_eV": 0.0, "states_at_fermi_level_per_eV_per_atom": 0.24, "unenhanced_sommerfeld_coefficient_mJ_per_K2_per_mol_of_atoms": 0.56, "density_g_per_cm3": 10.36, "volume_Å3_per_atom": 13.97, "magnetic_order": "ferrimagnetic", "kind_of_order_is_decided_in_this_method": true, "net_moment_μB_per_formula_unit": 8.96, "formation_energy_with_spin_orbit_eV_per_atom": -0.02, "band_gap_with_spin_orbit_eV": 0.0, "states_at_fermi_level_with_spin_orbit_per_eV_per_atom": 0.26, "dimensions_of_bonding": 3, "is_polar": false, "nearest_neighbours_Å": {"Fe–Fe": 2.45, "Fe–Sn": 2.88, "Ta–Fe": 2.88}, "neighbours": {"Ta": "12 Fe at 2.88 Å and 4 Sn at 3.01 Å", "Fe": "6 Fe (3 at 2.45 and 3 at 2.46 Å), 3 Ta at 2.88 Å and 3 Sn at 2.88 Å [icosahedron]", "Sn": "12 Fe at 2.88 Å and 4 Ta at 3.01 Å"}, "lowest_mixture_of_other_formulas": [{"formula": "TaFe5", "space_group": "F-43m", "share_of_atoms": 0.667, "formation_energy_eV_per_atom": -0.043, "structure_is_from": "Alexandria"}, {"formula": "TaFe2", "space_group": "P6_3/mmc", "share_of_atoms": 0.167, "formation_energy_eV_per_atom": -0.083, "structure_is_from": "the Materials Project"}, {"formula": "Sn", "share_of_atoms": 0.167}], "energy_above_that_mixture_meV_per_atom": 21}, "notes_on_the_results": {"notes": ["It has no gap, as the valence and conduction bands overlap, by at least 0.41 eV.", "With spin–orbit coupling it has no gap, as the valence and conduction bands, of both spins together, overlap by at least 0.40 eV. Without it there is none, as they overlap by at least 0.41 eV. The two overlaps come from different k-points, so a change in them needn't all be the coupling's."]}, "run_times": {"relaxation_and_ground_state": ["The learned potential PET-OMat, first guess at the structure, which DFT may not use (6 atoms): 6 s on 4 vCPUs (AMD EPYC).", "r²SCAN single point, 2 runs (6 atoms, spin-polarised): 10 s (5×5×5 k-mesh) and 13 s (7×7×7 k-mesh, light settings) on 4 vCPUs (AMD EPYC).", "r²SCAN relaxation (6 atoms, 8×8×8 k-mesh, spin-polarised, 5 steps): 20 s on 4 vCPUs (AMD EPYC).", "r²SCAN relaxation, 2 runs (12 atoms, spin-polarised, 6 steps): 9 s (256 k-points) and 17 s (216 k-points) on 16 vCPUs (AMD EPYC).", "r²SCAN single point, 11 runs: from 6 s (6 atoms, 7×7×7 k-mesh, light settings) to 31 s (12 atoms, 216 k-points, spin-polarised, light settings) on 4 vCPUs (AMD EPYC), summing to 3.0 min.", "r²SCAN single point (12 atoms, 500 k-points, spin-polarised): 13 s on 16 vCPUs (AMD EPYC).", "r²SCAN single point with band energies, 2 runs (6 atoms, 1,024 k-points, spin-polarised): 16 s (bands at 9 k-points) and 31 s (bands at 108 k-points) on 4 vCPUs (AMD EPYC).", "r²SCAN single point with band energies (6 atoms, 1,024 k-points, bands at 299 k-points, spin-polarised): 20 s on 16 vCPUs (AMD EPYC).", "r²SCAN single point with density of states (6 atoms, 6×6×6 k-mesh, 12×12×12 k-mesh for the density of states, spin-polarised): 19 s on 4 vCPUs (AMD EPYC).", "r²SCAN+SOC single point with density of states (6 atoms, 6×6×6 k-mesh, 12×12×12 k-mesh for the density of states): 28 s on 16 vCPUs (AMD EPYC).", "r²SCAN+SOC single point with band energies (6 atoms, 6×6×6 k-mesh, bands at 15 k-points): 27 s on 4 vCPUs (AMD EPYC).", "Together these used 44 vCPU-minutes."]}}